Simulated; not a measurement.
{"series": "Wet etching by peracetic acid, as an oxidant, with 3 further water molecules: Si(SiH₃)–SiH₃, with H or OH on the centre", "what_changes": "the number of OH groups on the centre", "about": "These values are gathered from the members' own records, and the series may have further members that aren't given here. A pair of members is compared in the methods that have both. The methods disagree on it if two put it in opposite orders, each by more than any stated margin, and it's otherwise too close to tell if one is within that margin. Signs are counted likewise. A percentage is null where the mean size is within the margin. Agreement between methods doesn't show that they're right.", "quantities": [{"quantity": "the free-energy barrier at 25 °C, in kJ/mol, as the largest rise from the separate reactants, their complex or an intermediate", "methods_and_checks": ["Each cluster is a free molecule, whose name gives the bond that breaks after a dash, or as atoms 1 and 2 of its SMILES, and one step's rate isn't a film's etch rate. The functionals' values are def2-TZVPD single points by PySCF 2.15.1, in SMD water unless another continuum is named, on B3LYP-D4's structures, which a learned potential proposed, and with B3LYP-D4's vibrations. Any CCSD(T) is Psi4 1.11's DLPNO, with MP2's correction to the basis limit and ωB97M-V's solvation. The separate reactants are the cluster alone, and the etchant with its waters, each at 1 mol/L but for water, which is pure. Every method's barrier is along the path whose top is the lowest found by ωB97M-V, though it may start from a minimum beside that path, and every method's highest free energy is on that same path, which needn't be the lowest by the other methods. These calculations missed their check against measurements. ωB97M-V's barriers are 13 kJ/mol (17%) off on average for molecules in water, and order 49 of 53 clearly different pairs rightly, but its differences are about as far off as the measured ones are large. Against films' etch rates it's 27 kJ/mol (30%) off for Si, Ge and their compounds, and 44 (54%) too low for metals' oxides. It orders only 24 of 35 clear pairs of films rightly, and wrongly makes nitride faster than silica in dilute HF, and Ge slower than Si in H₂O₂.", "In our oxidations by peroxides, ωB97M-V is on average 14 kJ/mol (about 12% of the barrier) above CCSD(T) at 100 highest saddles whose O–O is over 1.7 Å, by up to 49, but on average level with it at 292 shorter ones. So a barrier with a long O–O is probably too high, and its choice between two mechanisms with unlike O–O lengths is unreliable.", "The products' complex is the lowest oxidised form that was found, which may lie further steps beyond the last saddle."], "members": [{"member": "SiH(SiH₃)(OH)–SiH₃", "note": "Oxidation in several steps.", "ωB97M-V": 84.4, "PBE0-D3(BJ)": 75.3, "r²SCAN-D4": 60.0, "LC-ωPBE-D3(BJ)": 101.9, "ωB97M-V in C-PCM": 91.1}, {"member": "Si(SiH₃)(OH)₂–SiH₃", "note": "Oxidation in several steps.", "ωB97M-V": 76.2, "PBE0-D3(BJ)": 70.4, "r²SCAN-D4": 56.8, "LC-ωPBE-D3(BJ)": 94.9, "CCSD(T)": 80.5, "ωB97M-V in C-PCM": 86.0}], "agreement": {"margin": 4.0, "all methods": {"on_each_member's_sign": {"agree": 2, "disagree": 0}, "on_each_pair's_order": {"agree": 0, "disagree": 0, "too_close_to_tell": 1}}, "PBE0-D3(BJ) against ωB97M-V": {"on_each_member's_sign": {"agree": 2, "disagree": 0}, "on_each_pair's_order": {"agree": 1, "disagree": 0}, "mean_difference": -7.45, "mean_absolute_difference_as_percent_of_the_mean_size": 9.3, "mean_absolute_difference_in_changes_between_members_as_percent_of_their_mean_size": 40.2}, "r²SCAN-D4 against ωB97M-V": {"on_each_member's_sign": {"agree": 2, "disagree": 0}, "on_each_pair's_order": {"agree": 0, "disagree": 0, "too_close_to_tell": 1}, "mean_difference": -21.9, "mean_absolute_difference_as_percent_of_the_mean_size": 27.3, "mean_absolute_difference_in_changes_between_members_as_percent_of_their_mean_size": 61.0}, "LC-ωPBE-D3(BJ) against ωB97M-V": {"on_each_member's_sign": {"agree": 2, "disagree": 0}, "on_each_pair's_order": {"agree": 1, "disagree": 0}, "mean_difference": 18.1, "mean_absolute_difference_as_percent_of_the_mean_size": 22.5, "mean_absolute_difference_in_changes_between_members_as_percent_of_their_mean_size": 14.6}, "ωB97M-V in C-PCM against ωB97M-V": {"on_each_member's_sign": {"agree": 2, "disagree": 0}, "on_each_pair's_order": {"agree": 1, "disagree": 0}, "mean_difference": 8.25, "mean_absolute_difference_as_percent_of_the_mean_size": 10.3, "mean_absolute_difference_in_changes_between_members_as_percent_of_their_mean_size": 37.8}}}, {"quantity": "the path's highest free energy above the separate reactants at 25 °C, in kJ/mol", "methods_and_checks": ["Each cluster is a free molecule, whose name gives the bond that breaks after a dash, or as atoms 1 and 2 of its SMILES, and one step's rate isn't a film's etch rate. The functionals' values are def2-TZVPD single points by PySCF 2.15.1, in SMD water unless another continuum is named, on B3LYP-D4's structures, which a learned potential proposed, and with B3LYP-D4's vibrations. Any CCSD(T) is Psi4 1.11's DLPNO, with MP2's correction to the basis limit and ωB97M-V's solvation. The separate reactants are the cluster alone, and the etchant with its waters, each at 1 mol/L but for water, which is pure. Every method's barrier is along the path whose top is the lowest found by ωB97M-V, though it may start from a minimum beside that path, and every method's highest free energy is on that same path, which needn't be the lowest by the other methods. These calculations missed their check against measurements. ωB97M-V's barriers are 13 kJ/mol (17%) off on average for molecules in water, and order 49 of 53 clearly different pairs rightly, but its differences are about as far off as the measured ones are large. Against films' etch rates it's 27 kJ/mol (30%) off for Si, Ge and their compounds, and 44 (54%) too low for metals' oxides. It orders only 24 of 35 clear pairs of films rightly, and wrongly makes nitride faster than silica in dilute HF, and Ge slower than Si in H₂O₂.", "In our oxidations by peroxides, ωB97M-V is on average 14 kJ/mol (about 12% of the barrier) above CCSD(T) at 100 highest saddles whose O–O is over 1.7 Å, by up to 49, but on average level with it at 292 shorter ones. So a barrier with a long O–O is probably too high, and its choice between two mechanisms with unlike O–O lengths is unreliable.", "The products' complex is the lowest oxidised form that was found, which may lie further steps beyond the last saddle."], "members": [{"member": "SiH(SiH₃)(OH)–SiH₃", "ωB97M-V": 84.4, "PBE0-D3(BJ)": 75.3, "r²SCAN-D4": 60.0, "LC-ωPBE-D3(BJ)": 101.9, "ωB97M-V in C-PCM": 91.1}, {"member": "Si(SiH₃)(OH)₂–SiH₃", "ωB97M-V": 76.2, "PBE0-D3(BJ)": 70.4, "r²SCAN-D4": 56.8, "LC-ωPBE-D3(BJ)": 94.9, "CCSD(T)": 80.5, "ωB97M-V in C-PCM": 86.0}], "agreement": {"margin": 4.0, "all methods": {"on_each_member's_sign": {"agree": 2, "disagree": 0}, "on_each_pair's_order": {"agree": 0, "disagree": 0, "too_close_to_tell": 1}}, "PBE0-D3(BJ) against ωB97M-V": {"on_each_member's_sign": {"agree": 2, "disagree": 0}, "on_each_pair's_order": {"agree": 1, "disagree": 0}, "mean_difference": -7.45, "mean_absolute_difference_as_percent_of_the_mean_size": 9.3, "mean_absolute_difference_in_changes_between_members_as_percent_of_their_mean_size": 40.2}, "r²SCAN-D4 against ωB97M-V": {"on_each_member's_sign": {"agree": 2, "disagree": 0}, "on_each_pair's_order": {"agree": 0, "disagree": 0, "too_close_to_tell": 1}, "mean_difference": -21.9, "mean_absolute_difference_as_percent_of_the_mean_size": 27.3, "mean_absolute_difference_in_changes_between_members_as_percent_of_their_mean_size": 61.0}, "LC-ωPBE-D3(BJ) against ωB97M-V": {"on_each_member's_sign": {"agree": 2, "disagree": 0}, "on_each_pair's_order": {"agree": 1, "disagree": 0}, "mean_difference": 18.1, "mean_absolute_difference_as_percent_of_the_mean_size": 22.5, "mean_absolute_difference_in_changes_between_members_as_percent_of_their_mean_size": 14.6}, "ωB97M-V in C-PCM against ωB97M-V": {"on_each_member's_sign": {"agree": 2, "disagree": 0}, "on_each_pair's_order": {"agree": 1, "disagree": 0}, "mean_difference": 8.25, "mean_absolute_difference_as_percent_of_the_mean_size": 10.3, "mean_absolute_difference_in_changes_between_members_as_percent_of_their_mean_size": 37.8}}}, {"quantity": "the free energy of the whole reaction with the neutral reagent, between separate molecules with no explicit water at 25 °C, in kJ/mol", "methods_and_checks": ["Each cluster is a free molecule, whose name gives the bond that breaks after a dash, or as atoms 1 and 2 of its SMILES, and one step's rate isn't a film's etch rate. The functionals' values are def2-TZVPD single points by PySCF 2.15.1, in SMD water unless another continuum is named, on B3LYP-D4's structures, which a learned potential proposed, and with B3LYP-D4's vibrations. Any CCSD(T) is Psi4 1.11's DLPNO, with MP2's correction to the basis limit and ωB97M-V's solvation. The separate reactants are the cluster alone, and the etchant with its waters, each at 1 mol/L but for water, which is pure.", "Against eight measured equilibria, ωB97M-V's net reactions are 28 kJ/mol (109%) too favourable for the four in which HF replaces a borate's OH, and 6 (47%) off on average for the rest."], "members": [{"member": "SiH(SiH₃)(OH)–SiH₃", "ωB97M-V": -530.8, "PBE0-D3(BJ)": -501.0, "r²SCAN-D4": -508.2, "LC-ωPBE-D3(BJ)": -520.6, "CCSD(T)": -537.1, "ωB97M-V in C-PCM": -530.8}, {"member": "Si(SiH₃)(OH)₂–SiH₃", "ωB97M-V": -549.5, "PBE0-D3(BJ)": -520.1, "r²SCAN-D4": -528.8, "LC-ωPBE-D3(BJ)": -538.7, "CCSD(T)": -556.6, "ωB97M-V in C-PCM": -550.0}], "agreement": {"margin": 4.0, "all methods": {"on_each_member's_sign": {"agree": 2, "disagree": 0}, "on_each_pair's_order": {"agree": 1, "disagree": 0}}, "PBE0-D3(BJ) against ωB97M-V": {"on_each_member's_sign": {"agree": 2, "disagree": 0}, "on_each_pair's_order": {"agree": 1, "disagree": 0}, "mean_difference": 29.6, "mean_absolute_difference_as_percent_of_the_mean_size": 5.5, "mean_absolute_difference_in_changes_between_members_as_percent_of_their_mean_size": 2.1}, "r²SCAN-D4 against ωB97M-V": {"on_each_member's_sign": {"agree": 2, "disagree": 0}, "on_each_pair's_order": {"agree": 1, "disagree": 0}, "mean_difference": 21.7, "mean_absolute_difference_as_percent_of_the_mean_size": 4.0, "mean_absolute_difference_in_changes_between_members_as_percent_of_their_mean_size": 10.2}, "LC-ωPBE-D3(BJ) against ωB97M-V": {"on_each_member's_sign": {"agree": 2, "disagree": 0}, "on_each_pair's_order": {"agree": 1, "disagree": 0}, "mean_difference": 10.5, "mean_absolute_difference_as_percent_of_the_mean_size": 1.9, "mean_absolute_difference_in_changes_between_members_as_percent_of_their_mean_size": 3.2}, "CCSD(T) against ωB97M-V": {"on_each_member's_sign": {"agree": 2, "disagree": 0}, "on_each_pair's_order": {"agree": 1, "disagree": 0}, "mean_difference": -6.7, "mean_absolute_difference_as_percent_of_the_mean_size": 1.2, "mean_absolute_difference_in_changes_between_members_as_percent_of_their_mean_size": 4.3}, "ωB97M-V in C-PCM against ωB97M-V": {"on_each_member's_sign": {"agree": 2, "disagree": 0}, "on_each_pair's_order": {"agree": 1, "disagree": 0}, "mean_difference": -0.25, "mean_absolute_difference_as_percent_of_the_mean_size": 0.0, "mean_absolute_difference_in_changes_between_members_as_percent_of_their_mean_size": 2.7}}}]}